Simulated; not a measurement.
{"formula": "HgSbAs", "space_group": "P3m1", "property": "relaxed structure and formation energy", "method": {"name": "r²SCAN+rVV10", "program": "dft", "known_error": "On compounds with a large volume per atom in our tests, it missed measured formation enthalpies by 0.06 eV per atom and volumes by 1.7% on average. Its competing phases and elements may have used one too. Put on one zero, their energies agreed within 0.13 meV per atom in nine of ten, but about one magnetic run in fifty ended in another state."}, "notes": ["The values with spin–orbit coupling rest on a further run, with no atom moved. All the others leave it out.", "The hull is built from a list of measured and predicted phases of these elements, in the same method. Most of those were relaxed by a learned potential and then loosely by DFT, which in a few left the potential's cell as it was.", "The states at the Fermi level are averaged over about 0.1 eV.", "Our list of phases has no other structure of this formula, so none was compared."], "structure": {"cell": {"a": 3.986, "c": 5.601}, "sites": [["Hg", "1a", 0, 0, 0], ["Sb", "1b", "1/3", "2/3", 0.383], ["As", "1c", "2/3", "1/3", 0.6501]], "relaxed_in": "r²SCAN+rVV10", "before_relaxation": {"source": "a calculated one from the Alexandria database", "space_group": "P3m1", "cell": {"a": 4.071, "c": 5.839}, "sites": [["Hg", "1a", 0, 0, 0], ["Sb", "1b", "1/3", "2/3", 0.3918], ["As", "1c", "2/3", "1/3", 0.6411]]}}, "values": {"formation_energy_eV_per_atom": 0.052, "energy_above_hull_meV_per_atom": 59, "cohesive_energy_eV_per_atom": 2.15, "band_gap_eV": 0.0, "states_at_fermi_level_per_eV_per_atom": 0.27, "unenhanced_sommerfeld_coefficient_mJ_per_K2_per_mol_of_atoms": 0.64, "density_g_per_cm3": 8.56, "volume_Å3_per_atom": 25.69, "magnetic_order": "none", "formation_energy_with_spin_orbit_eV_per_atom": 0.055, "band_gap_with_spin_orbit_eV": 0.0, "states_at_fermi_level_with_spin_orbit_per_eV_per_atom": 0.28, "dimensions_of_bonding": 3, "is_polar": true, "nearest_neighbours_Å": {"Sb–As": 2.75, "Hg–As": 3.02}, "neighbours": {"Hg": "3 As at 3.02 Å and 3 Sb at 3.15 Å", "Sb": "3 As at 2.75 Å and 3 Hg at 3.15 Å", "As": "3 Sb at 2.75 Å and 3 Hg at 3.02 Å"}, "shortest_distances_of_other_pairs_Å": {"Hg–Hg": 3.99, "Sb–Sb": 3.99}, "lowest_mixture_of_other_formulas": [{"formula": "SbAs", "space_group": "R3m", "share_of_atoms": 0.667, "formation_energy_eV_per_atom": -0.011, "structure_is_from": "the Materials Project"}, {"formula": "Hg", "share_of_atoms": 0.333}], "energy_above_that_mixture_meV_per_atom": 59}, "notes_on_the_results": {"notes": ["DFT reaches this structure both by itself and after a learned potential has taken the relaxation's first steps. No distortion of lower symmetry was looked for, except any that an order of spins or orbitals brings, so the crystal may be unstable against one.", "Through its 3 As, Hg shares edges with 3 Sb, and corners with 6 Hg (Hg–As–Hg 83°) and 3 Sb. Through its 3 As, Sb shares edges with 3 Hg, and corners with 3 Hg and 6 Sb (Sb–As–Sb 93°).", "The formation energy is relative to solid Hg, rhombohedral Sb and grey As.", "No lower state came from starting with parallel spins.", "Its electrons could fill whole bands, but these overlap the next by at least 1.68 eV."]}, "run_times": {"relaxation_and_ground_state": ["The learned potential PET-MAD, first guess at the structure, which DFT may not use (3 atoms): 15 s on 4 vCPUs (AMD EPYC).", "r²SCAN+rVV10 single point, 5 runs (3 atoms): from 10 s (144 k-points, spin-polarised) to 12 s (525 k-points, spin-polarised, light settings) on 4 vCPUs (AMD EPYC), summing to 54 s.", "r²SCAN+rVV10 relaxation, 4 runs (3 atoms): from 9 s (240 k-points, 4 steps) to 32 s (450 k-points, 9 steps) on 4 vCPUs (AMD EPYC), summing to 77 s.", "r²SCAN+rVV10 relaxation (3 atoms, 3,468 k-points, 5 steps): 26 s on 16 vCPUs (AMD EPYC).", "r²SCAN+rVV10 single point with band energies (3 atoms, 700 k-points, bands at 377 k-points): 18 s on 4 vCPUs (AMD EPYC).", "r²SCAN+rVV10 single point with density of states (3 atoms, 2,250 k-points): 23 s on 4 vCPUs (AMD EPYC).", "r²SCAN+rVV10+SOC single point with density of states (3 atoms, 2,250 k-points): 28 s on 16 vCPUs (AMD EPYC).", "Together these used 27 vCPU-minutes."]}}